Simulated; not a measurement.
{"formula": "VNiPd", "space_group": "Imm2", "property": "orbital make-up of the electronic states", "method": {"name": "r²SCAN, with Löwdin's projections of the states", "program": "our DFT code", "known_error": "In our tests on 61 crystals, our DFT code and VASP agreed within 0.05 eV on a centre and 1 point on a share nine times in ten, but another choice of orbitals often changes a share by 10 to 60% of itself, and typically moves a centre by 0.1 eV, or by 0.3 for an early metal's d and 0.7 for a metal's p."}, "notes": ["Our DFT code projects the states on free atoms' orbitals, made orthogonal by Löwdin's method, and our own script averages over energy, so counts and shares are approximate.", "A shell's centre is the mean energy of the middle 80% of its filled states, over all its element's atoms, and its marks are the means around their 10% and 90% points. Its count includes its share of the bonds, so a formally empty shell has one too.", "Energies are from the Fermi level, and states are counted down to −12 eV, or −17 for V 3d. A shell may have gaps between its marks, so its centre is a mean and needn't be a level. Weight in a distant band can pull a mark far out, and the centre too.", "Densities of states are of both spins, and are converged to about 5%, except beside narrow peaks and in dips. Those at the Fermi level are averaged over about 0.1 eV, so beside a steep edge they take in its tail.", "The rest of the states lies in shells that aren't named, such as most elements' outer s, or in no orbital, as between the atoms. Most metals' empty p shells aren't projected on, so their neighbours' counts and shares take in part of that weight.", "The remaining notes are on the crystal's structure and ground state.", "A non-collinear magnetic order, of which none was calculated, may be lower.", "r²SCAN can give a metal moments that are too large, or that the real one lacks, and can choose the wrong order."], "caution": "The crystal's structure or ground state is in some doubt; see the notes after the results.", "values": {"filled_shells": {"V 3d": {"electrons_per_atom": 3.9, "centre_eV": -2.09, "lower_mark_eV": -4.8, "upper_mark_eV": -0.4}, "Ni 3d": {"electrons_per_atom": 8.8, "centre_eV": -1.91, "lower_mark_eV": -3.8, "upper_mark_eV": -0.8}, "Pd 4d": {"electrons_per_atom": 9.2, "centre_eV": -3.89, "lower_mark_eV": -5.3, "upper_mark_eV": -1.5}}, "states_at_the_fermi_level_per_eV_per_atom": 0.64, "mean_states_per_eV_per_atom_in_ranges_from_the_fermi_level": {"−1.5 to 0 eV": 1.39, "−0.3 to 0 eV": 0.75, "0 to 0.3 eV": 0.67, "0 to 1.5 eV": 1.06}, "shares_at_the_fermi_level_percent": {"V 3d": 50, "Ni 3d": 26, "Pd 4d": 11, "the rest": 14}, "states_at_the_fermi_level_per_eV_per_atom_of_its_element": {"V 3d": 0.95, "Ni 3d": 0.5, "Pd 4d": 0.2}}, "structure": {"cell": {"a": 2.715, "b": 3.492, "c": 8.077}, "sites": [["V", "2a", 0, 0, 0], ["Ni", "2a", 0, 0, 0.3526], ["Pd", "2a", 0, 0, 0.677]], "relaxed_in": "r²SCAN", "starting_structure": "a calculated one from the Alexandria database"}, "ground_state": {"method": "r²SCAN", "program": "our DFT code", "energy_above_hull_meV_per_atom": 54, "magnetic_order": "antiferromagnetic"}, "notes_on_the_results": {"notes": ["Within 1.5 eV of the Fermi level the density of states, per eV and atom and averaged over about 0.1 eV, is highest (2.29) at −1.10 eV. It stays above half of that from −2.88 to −0.68 eV, which reaches beyond those 1.5 eV. Within 1.5 eV of the Fermi level it is lowest (0.64) at the Fermi level.", "The remaining notes are on the crystal's structure and ground state.", "In its magnetic order, a distortion shifts atoms by up to 0.03 Å, which is averaged out in the structure that is given."]}, "run_times": {"this_property": ["Our DFT code, r²SCAN single point with density of states (12 atoms, 288 k-points, 1,815-point k-mesh for the density of states, spin-polarised): 4.0 min on 16 vCPUs (AMD EPYC)."]}}